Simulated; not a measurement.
{"formula": "Fe5GaAl2", "space_group": "I4/mmm", "property": "magnetic moments under pressure", "method": {"name": "r²SCAN, from cells of slightly less and more volume with the shape and atoms relaxed, at 0 K", "program": "dft", "known_error": "In our tests of r²SCAN on three strongly magnetic metals, the net moment's fall with pressure was within 12% of the measured one in two of them, but three times too small in YFe₂, and in 29 crystals whose d ln m/d ln V was 1 or more, another meta-GGA found no magnetic order in half, and typically differed by a factor of two in the rest."}, "notes": ["The remaining notes are on the crystal's structure and ground state.", "r²SCAN puts the magnetic metals Cr, Fe and Co too low in energy beside many of their compounds, so one that has been made can seem unstable, most of all where that element is among its competing phases.", "r²SCAN can give a metal moments that are too large, or that the real one lacks, and can choose the wrong order."], "caution": "Some of these results are doubtful; see the notes after them.", "values": {"log_moment_slope_with_log_volume": 0.89, "hydrostatic_bulk_modulus_GPa": 113}, "structure": {"cell": {"a": 6.108, "c": 5.379}, "sites": [["Fe", "2a", 0, 0, 0], ["Fe", "8f", 0.25, 0.25, 0.25], ["Ga", "2b", 0, 0, 0.5], ["Al", "4c", 0, 0.5, 0]], "relaxed_in": "r²SCAN", "starting_structure": "a calculated one from the Alexandria database"}, "ground_state": {"method": "r²SCAN", "program": "dft", "energy_above_hull_meV_per_atom": 92, "magnetic_order": "ferromagnetic"}, "notes_on_the_results": {"notes": ["With 2% less and more volume (steps of 0.02 in ln V), and the shape and atoms relaxed, in the same magnetic order, the pressure changes by +2.12 and −2.40 GPa, which is a bulk modulus of 113 GPa. Each 1% of volume changes a by 0.44% and c by 0.12%.", "The integral of the spin density's size, which is 1.73 μB per atom, changes by −2.05% when squeezed and by +1.52% when stretched, so d ln m/d ln V is 0.89. The net moment changes by −0.323 and +0.205 μB per formula unit.", "Its elastic constants didn't settle whether the structure is mechanically stable, and these results are for it with its symmetry kept."]}, "run_times": {"this_property": ["r²SCAN relaxation in a fixed cell, 7 runs (8 atoms, 864 k-points, spin-polarised, 1 step): 7 to 13 s each on 16 vCPUs (AMD EPYC), summing to 73 s."]}}